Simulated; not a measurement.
{"formula": "Ce2Y2CI5", "space_group": "C2/m", "property": "electric field gradients and quadrupole couplings", "method": {"name": "r²SCAN+rVV10", "program": "dft", "known_error": "In our tests on 74 crystals, none a known magnet or with a U, 83 quadrupole couplings lay typically 10% from the measured ones, but small ones can be far off, and in four salts with nearly degenerate d orbitals Fe's Mössbauer splittings were mostly 1.6 to 3 times too large."}, "notes": ["The gradients are for atoms at rest. Vzz is the tensor's principal value of largest size. A coupling is the size of eQVzz/h, for the isotope's tabulated quadrupole moment Q (Stone, IAEA, INDC(NDS)-0833, 2021). A site's number counts its element's sites in the structure's order.", "Spin–orbit coupling is left out, which can move the gradients at and beside Ce and I. In our tests it moved some heavy elements' by next to nothing, and Bi's in Bi₂Se₃ by over half.", "The gradients are those of the magnetic state, whose order, uneven filling of the orbitals or slight distortion can give a site a gradient or an asymmetry that the structure's symmetry forbids. Where it makes a site's atoms differ, the largest is given. An NQR line leaves out the hyperfine field of that order, which would split it.", "The remaining notes are on the crystal's structure and ground state.", "r²SCAN leaves the 4f electron of trivalent Ce at the Fermi level, which can make an insulator a metal. A partly filled 4f shell has several states in r²SCAN, and a calculation can end in one that is up to 0.1 eV per atom above the lowest.", "Without a U, r²SCAN+rVV10 can turn an insulating oxide or halide with moments into a metal.", "r²SCAN+rVV10 can give a metal moments that are too large, or that the real one lacks, and can choose the wrong order."], "caution": "Some of these results are doubtful; see the notes after them.", "values": {"sites": {"Ce": {"Vzz_1e21_V_per_m2": null}, "Y": {"Vzz_1e21_V_per_m2": -2.68, "asymmetry": 0.93}, "C": {"Vzz_1e21_V_per_m2": 0.28, "asymmetry": 0.54}, "I1": {"Vzz_1e21_V_per_m2": -17.0, "asymmetry": 0.83, "Vzz_axis": "at 89° to its shortest bond (to Ce)", "isotope": "127I", "quadrupole_coupling_size_MHz": 282, "highest_NQR_line_MHz": 76.8}, "I2": {"Vzz_1e21_V_per_m2": 11.5, "asymmetry": 0.09, "Vzz_axis": "at 54° to its shortest bond (to Y)", "isotope": "127I", "quadrupole_coupling_size_MHz": 191, "highest_NQR_line_MHz": 57.2}, "I3": {"Vzz_1e21_V_per_m2": 8.9, "asymmetry": 0.69, "Vzz_axis": "at 44° to its shortest bond (to Y)", "isotope": "127I", "quadrupole_coupling_size_MHz": 148, "highest_NQR_line_MHz": 41.2}}}, "structure": {"cell": {"a": 18.843, "b": 4.033, "c": 8.723, "beta": 103.2}, "sites": [["Ce", "4i", 0.4995, 0, 0.1971], ["Y", "4i", 0.132, 0, 0.0661], ["C", "2a", 0, 0, 0], ["I", "2c", 0, 0, 0.5], ["I", "4i", 0.3259, 0, 0.1696], ["I", "4i", 0.3289, 0, 0.6614]], "relaxed_in": "r²SCAN+rVV10", "starting_structure": "a calculated one from the Open Quantum Materials Database"}, "ground_state": {"method": "r²SCAN+rVV10", "program": "dft", "energy_above_hull_meV_per_atom": 14, "magnetic_order": "antiferromagnetic"}, "notes_on_the_results": {"notes": ["In 10²¹ V/m², Vzz comes out as +7.6 (asymmetry 0.50) at Ce. That isn't given as a value, since the f shell may be partly filled, and this calculation can't be relied on for which of its orbitals are filled.", "By Löwdin's projections, I1's p orbital along the axis of Vzz holds 1.88 electrons, and the two across it 1.71 each on average; I2's p orbital along the axis of Vzz holds 1.70 electrons, and the two across it 1.78 each on average; I3's p orbital along the axis of Vzz holds 1.71 electrons, and the two across it 1.76 each on average. These counts move charge from anions to cations, so they compare only between sites with like neighbours, and to about 0.03 electron. In our tests an imbalance of under 0.2 electron followed the gradient poorly.", "At Y and C, a coarser mesh of k-points may change the gradient by up to a quarter, or by 0.04 × 10²¹ V/m² where it is small.", "Where the asymmetry is near 1, Vzz's sign and axis say little.", "The remaining notes are on the crystal's structure and ground state.", "The crystal's strongest bonds, judged by their lengths, formed layers before its relaxation, and now form a three-dimensional network."]}, "run_times": {"this_property": ["r²SCAN+rVV10 single point with electric field gradients, with its SCF unconverged (20 atoms, 320 k-points, spin-polarised): 11 min on 16 vCPUs (AMD EPYC).", "r²SCAN+rVV10 single point with electric field gradients, 2 runs (20 atoms, spin-polarised): 3.4 min (144 k-points) and 9.1 min (320 k-points) on 16 vCPUs (AMD EPYC).", "r²SCAN+rVV10 single point (20 atoms, 144 k-points, spin-polarised): 3.6 min on 16 vCPUs (AMD EPYC).", "Together these used 7.3 vCPU-hours."]}}